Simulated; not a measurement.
{"film": "amorphous Na₂Si₂O₅", "guest": "Y", "method": "Plane-wave PAW DFT in our DFT code, at Γ, in fixed periodic cells with one added atom of the guest. Many starts were proposed by a learned potential, and r²SCAN found every structure here, with a cutoff of 330 eV, coarse grids and a held total spin. Energies are single points at those structures, with a free spin and the program's search for lower electronic states, in r²SCAN, r²SCAN+rVV10 and PBEsol at 570 eV, and in HSE06 and DD-PBE0 at 510 eV. (The cutoffs are smooth, and the program's warnings quote their upper ends, 10% higher.) Another method may prefer another site, spin or path than r²SCAN's. DD-PBE0 is PBE0 with 1/ε∞ of exact exchange, here 0.44. A full shell with a wide gap was tested for a magnetic state only in r²SCAN. There is no spin–orbit coupling, and no thermal or zero-point term. A cell's highest filled and lowest empty Kohn–Sham levels are given where they lie at the guest, shifted for its images, which can put them outside the gap.", "cells": "The film is modelled by 6 periodic cells, with no surface, which were chosen from 8 for a low energy, a wide gap and few dangling bonds. First the learned potential PET-MAD-S 1.6 quenched them from the melt at a median rate of about 70 K/ps, with springs to keep hot anions from pairing. r²SCAN, in an earlier build of our DFT code, then aged each by keeping whichever of over 100 local disturbances lowered it, and r²SCAN+rVV10 relaxed it to zero stress. This record uses 2 of them.", "check_against_measurements": "We found no measured energy of solution or charge level to check these against. Ten ions' bonds in silica, two silicate glasses and As₂Se₃ were a mean of 3.7% from those in X-ray absorption, and mostly too long, which missed our mark of 3%. The measured ions have compensating charges nearby, which these lack, and six are in a glass of another composition.", "known_errors": "Cells scatter by a median 0.14 eV, and in 10 trials another seed's first search moved the stablest energy by a mean of 0.15 eV (each about 6% of a typical one), and at worst by 0.65 eV. In cells four times as large, 9 energies at charge +1 moved by a mean of 0.02 eV (about 1%), 16 at +2 by 0.10 eV (2%), and 10 at higher charges by 0.25 eV (5%), and at worst by 0.53 eV. About a tenth of charged sites have a potential that is centred away from the guest, and can be further off. VASP's r²SCAN, at the same structures, differed from 21 energies of solution by a mean of 0.04 eV (1.5%). A search twice as hard found a site over 0.1 eV lower for 16 of 81 charges, and ended that much higher for 3. Real films have rarer and deeper sites, and other defects, than a few small cells do, and their density may differ.", "film_alone": {"atoms_in_a_cell": {"Na": 24, "O": 60, "Si": 24}, "density_g_per_cm3": 2.49, "r²SCAN_permittivity_at_Γ_as_a_median_of_three_cells": {"static": 5.92, "optical": 2.27}, "gap_at_Γ_eV": {"r²SCAN": 4.28, "r²SCAN+rVV10": 4.16, "PBEsol": 3.69, "HSE06": 5.36, "DD-PBE0": 8.0}}, "definitions": "An energy of solution is that of moving one atom from its own crystal (hcp Y, relaxed in each semilocal method on a dense mesh), or from the vacuum, to the lowest site found in a cell. Any electrons go to or from the middle of that method's gap. A real contact sets another Fermi level, and each eV higher adds the charge × 1 eV, so a negative energy needn't mean that the metal dissolves. A charge is the whole cell's, and needn't be the guest's oxidation state. Its images are corrected by Kumagai and Oba's scheme. Charges from 0 to +3 were tried. A learned potential relaxed over 100 starts in a cell, in its voids and its bonds, and at each charge r²SCAN relaxed the lowest few and some others. In cell 1 r²SCAN also started from low sites found there for Ru, Ir and Ta. In cell 2 r²SCAN also started from low sites found there for La, Mo and Mn. The guest replaces no atom, so a slow reaction with the film could end lower. A charge has values only if r²SCAN leaves no loose electron, hole or spin in the film in at least half of the cells, though the film's own bonds may take up or give a pair of electrons. A level under 0 or over the gap lies in a band. Two of the film's atoms count as bonded up to 0.33 Å over their covalent radii's sum, unless both are Si, Ge, B or P and they share two or more N, O or C neighbours. A bond is listed as broken or made only if their distance also changes by over 0.5 Å, and a metal's contacts with metals, Si or Ge aren't listed.", "stablest_charge_at_mid-gap": {"r²SCAN": "+3", "r²SCAN+rVV10": "+3", "PBEsol": "+3", "HSE06": "+3", "DD-PBE0": "+3"}, "its_mean_energy_of_solution_eV": {"from_its_crystal": {"r²SCAN": -4.52, "r²SCAN+rVV10": -4.85, "PBEsol": -4.34}, "from_the_free_atom": {"r²SCAN": -8.63, "r²SCAN+rVV10": -9.19, "PBEsol": -8.95, "HSE06": -9.17, "DD-PBE0": -10.25}}, "references'_moments_μB": {"the_free_atom": 1.0, "an_atom_of_its_crystal": {"r²SCAN": 0.7, "r²SCAN+rVV10": 0.6, "PBEsol": 0.0}}, "mean_charge_levels_over_the_valence_edge_eV": {"r²SCAN": {"+3/+1": 2.97}, "r²SCAN+rVV10": {"+3/+1": 2.96}, "PBEsol": {"+3/+1": 2.64}, "HSE06": {"+3/+1": 3.83}, "DD-PBE0": {"+3/+1": 5.51}}, "methods_agree_on": {"the_stablest_charge": true, "the_sign_from_its_crystal": true, "the_sign_from_the_free_atom": true}, "by_charge": {"+1": {"mean_from_its_crystal_eV": {"r²SCAN": -2.87, "r²SCAN+rVV10": -3.1, "PBEsol": -2.75}, "mean_from_the_free_atom_eV": {"r²SCAN": -6.98, "r²SCAN+rVV10": -7.44, "PBEsol": -7.36, "HSE06": -6.88, "DD-PBE0": -7.22}, "r²SCAN_lowest_sites": {"cell 1": {"from_its_crystal_eV": -2.69, "charge_correction_in_that_eV": 0.21, "film's_bonds_changed": {"broken": {"Na–O": 12, "Si–O": 1}, "made": {"Na–O": 12}}, "neighbours_Å": "O 2.20, O 2.23, O 2.28, O 2.41, O 2.44, O 2.45", "guest's_Bader_charge_e": 2.26, "cell's_moment_μB": 0, "atoms_within_3.6_Å_of_the_guest_xyz": "O 0.73 2.03 0.41; O -2.04 -0.03 0.91; O -1.59 0.89 -1.37; O 0.45 -0.20 2.36; O 0.48 -1.07 -2.13; O 1.20 -2.13 0.11; Si -2.80 0.50 -0.40; Si 1.07 -2.41 -1.48; Na 2.41 1.40 1.86; O 2.46 1.16 -2.06; Na -0.90 2.73 1.99; Na -1.08 0.31 -3.35; Na -2.05 -1.43 2.51; Si 0.56 3.48 -0.40"}, "cell 2": {"from_its_crystal_eV": -3.04, "charge_correction_in_that_eV": 0.21, "film's_bonds_changed": {"broken": {"Na–O": 20, "Si–O": 2}, "made": {"Na–O": 22, "Si–O": 1, "Si–Si": 1}}, "neighbours_Å": "O 2.22, O 2.23, O 2.29, O 2.29, O 2.30, O 2.60", "guest's_Bader_charge_e": 2.28, "cell's_moment_μB": 0, "atoms_within_3.6_Å_of_the_guest_xyz": "O -2.19 0.32 -0.13; O 1.43 -0.69 1.56; O -0.55 -2.21 0.21; O 1.49 -0.59 -1.64; O -0.38 2.04 1.00; O 0.01 1.42 -2.18; Si 1.55 0.94 -2.22; Na 1.81 -2.63 -0.44; Na -1.62 2.58 -1.15; Si -3.18 -0.78 -0.75; O 2.20 2.47 0.88; Si 0.77 3.08 1.44; Na -2.68 1.82 1.57"}}}, "+3": {"mean_from_its_crystal_eV": {"r²SCAN": -4.52, "r²SCAN+rVV10": -4.85, "PBEsol": -4.34}, "mean_from_the_free_atom_eV": {"r²SCAN": -8.63, "r²SCAN+rVV10": -9.19, "PBEsol": -8.95, "HSE06": -9.17, "DD-PBE0": -10.25}, "r²SCAN_lowest_sites": {"cell 1": {"from_its_crystal_eV": -4.39, "charge_correction_in_that_eV": 2.28, "film's_bonds_changed": {"broken": {"Na–O": 10, "Si–O": 1}, "made": {"Na–O": 8, "Si–O": 1}}, "neighbours_Å": "O 2.17, O 2.29, O 2.30, O 2.36, O 2.38, O 2.42", "guest's_Bader_charge_e": 2.3, "cell's_moment_μB": 0, "atoms_within_3.6_Å_of_the_guest_xyz": "O -0.22 2.01 -0.78; O 2.12 0.27 -0.83; O -0.23 -2.25 -0.41; O -2.11 -0.03 -1.07; O -1.77 0.53 1.49; O 1.49 -0.58 1.81; Si -2.85 0.47 0.26; Si 2.59 1.76 -1.22; Si 1.80 -2.13 1.90; Si 0.04 2.53 -2.29; Na 0.25 0.41 3.39; Na 1.30 -2.50 -2.07; Si -0.21 -3.46 0.63; Na -2.21 -2.27 -1.69"}, "cell 2": {"from_its_crystal_eV": -4.66, "charge_correction_in_that_eV": 2.17, "film's_bonds_changed": {"broken": {"Na–O": 41, "Si–O": 3}, "made": {"Na–O": 35, "Si–O": 4}}, "neighbours_Å": "O 2.23, O 2.24, O 2.27, O 2.29, O 2.33, O 2.38", "guest's_Bader_charge_e": 2.3, "cell's_moment_μB": 0, "atoms_within_3.6_Å_of_the_guest_xyz": "O -0.64 0.86 -1.96; O 0.63 1.56 1.48; O 2.05 0.03 -0.97; O 0.60 -1.61 1.52; O -0.25 -2.16 -0.84; O -2.28 -0.31 0.62; Si 0.32 -2.87 0.52; Na 2.91 -1.04 0.91; Na -0.41 -1.25 -2.98; Na -0.44 3.30 0.08; Na -2.54 -1.99 -1.05; Na 1.62 1.68 -2.61"}}}}, "charges_with_no_value": {"0": "In r²SCAN an electron lies in the film, away from the guest, in most or all of the cells.", "+2": "In r²SCAN an electron lies in the film, away from the guest, in most or all of the cells."}, "run_times": ["the guest's starting places, by geometry alone, 2 runs: 11 to 12 s each on 4 vCPUs (AMD EPYC 9755).", "relaxations with a learned potential, and not DFT, 16 runs (109 atoms): 8 to 47 s each on one shared H100.", "relaxations at each charge, in r²SCAN at the searches' cutoff, in our DFT code, 2 runs (109 atoms): 79 to 81 s each on one H100.", "relaxations at each charge, in r²SCAN at the searches' cutoff, in our DFT code, 6 runs (109 atoms): 63 to 410 s each on 4 vCPUs (AMD EPYC 9755).", "relaxations of the film with the guest taken out, in r²SCAN at the searches' cutoff, in our DFT code, 4 runs (108 atoms): 287 to 719 s each on 4 vCPUs (AMD EPYC 9755).", "single points in r²SCAN, with the search for lower states, in our DFT code, 4 runs (108 atoms): 95 to 103 s each on 8 vCPUs (AMD EPYC 9755).", "single points in r²SCAN, then r²SCAN+rVV10, then PBEsol, with the search for lower states, in our DFT code, 6 runs (108 to 109 atoms): 43 to 172 s each on 8 vCPUs (AMD EPYC, AMD EPYC 9755).", "single points in HSE06, then DD-PBE0, with the search for lower states, in our DFT code, 2 runs (108 atoms): 13 to 14 s each on one H200.", "single points in HSE06, then DD-PBE0, with the search for lower states, in our DFT code, 4 runs (109 atoms): 19 to 38 s each on one H100.", "the free atom in r²SCAN, in our DFT code (1 atoms): 145 s on 8 vCPUs (AMD EPYC).", "the free atom in r²SCAN+rVV10, in our DFT code (1 atoms): 207 s on 8 vCPUs (AMD EPYC).", "the free atom in PBEsol, in our DFT code (1 atoms): 84 s on 8 vCPUs (AMD EPYC).", "the free atom in HSE06, in our DFT code (1 atoms): 171 s on 8 vCPUs (AMD EPYC).", "the free atom in DD-PBE0, in our DFT code (1 atoms): 648 s on 8 vCPUs (Intel Xeon).", "the guest's own crystal, relaxed in r²SCAN, in our DFT code (2 atoms): 64 s on 8 vCPUs (AMD EPYC).", "the guest's own crystal, relaxed in r²SCAN+rVV10, in our DFT code (2 atoms): 63 s on 8 vCPUs (AMD EPYC).", "the guest's own crystal, relaxed in PBEsol, in our DFT code (2 atoms): 26 s on 8 vCPUs (AMD EPYC)."]}